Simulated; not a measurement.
{"formula": "BN", "space_group": "F-43m", "property": "a dopant's or impurity's charge states, levels and formation energy", "of": {"defect": "Mn on B's site"}, "series": ["Guests on B's site in BN (F-43m)", "Mn on B's site in different crystals"], "results": {"r²SCAN": {"method": {"name": "r²SCAN supercell at one k-point, searched from several starting structures in PBEsol, corrected for its size, and set against HSE06's band edges, with the energies of the states that are stable or nearly so from a larger supercell of 280 atoms", "program": "VASP 6.6.1 for the supercells and the alignment of the band edges, and our DFT code for the host's permittivities, gap in HSE06 and competing phases, with our own scripts for the search, the relaxations and the size correction", "known_error": "As it's run here, against 45 measured levels of 3d metals on a site (19 in Si or Ge), this method was 0.21 eV off on average, or 17% of the gap (101% at worst), and mostly too high, where guessing mid-gap is 24% off. Any that it didn't find in the gap (8) count as at its edge. That missed our pass mark, since it often mistook the change from one guest to another. As it's run here, 30 levels of 3d metals were 0.19 eV from measured ones on average, or 22% of their mean depth, and mostly too high. Any that it didn't find in the gap (1) count as at its edge. The tests of the method as it's run here weren't blind: the calculation, and our rules for which values count, were refined after results on those cases had been seen, though nothing was fitted to them. With earlier builds and no larger supercell, a blind test passed our mark on 28 levels of Ti to Cu, nearly all in tetrahedral semiconductors, whose depths were 0.18 eV from measured ones on average (21% of the mean depth), though both in gaps of over 3.5 eV were 0.8 eV too high. Formation energies were checked only for 8 interstitial 3d metals in Si, and were 0.43 eV (16%) from measured ones on average, and mostly too low.", "formation_energies": "They are VASP's, all lowered by 0.14 eV, which is our DFT code's difference from it on single points at a charge of 0, each with its own elements. That is because VASP's PAW files here are lighter."}, "values": {"host_band_gap_in_HSE06_eV": 5.79, "stable_charges": [2, 1, 0, -1], "transition_levels": [{"charges": "+2/+1", "above_valence_band_eV": 0.88, "below_conduction_band_eV": 4.91}, {"charges": "+1/0", "above_valence_band_eV": 2.29, "below_conduction_band_eV": 3.5}, {"charges": "0/-1", "above_valence_band_eV": 3.3, "below_conduction_band_eV": 2.49}], "formation_energy_with_fermi_level_at_valence_band_top_eV": {"+2": 2.39, "+1": 3.27, "0": 5.57, "-1": 8.87}, "formation_energy_with_fermi_level_in_mid_gap_eV": 5.57, "growth_for_these_energies": {"favours_the_defect": "most", "chemical_potentials_from_elements_at_0_K_eV": {"Mn": -0.43, "B": -1.6}, "in_equilibrium_with": ["N₂ gas at 1000 K and 1 bar", "solid Mn₃N₂ from the Materials Project"]}, "unpaired_electrons": {"+2": 2, "+1": null, "0": null, "-1": 5}, "capture_of_a_carrier": {"charge_before": 1, "captures": "electron", "zero_phonon_line_eV": 3.5, "relaxation_energy_eV": 0.41, "mean_phonon_energy_meV": 131, "huang_rhys_factor": 3.1, "classical_barrier_to_nonradiative_capture_eV": 5.9, "emission_peak_if_radiative_eV": 3.09, "emission_width_at_300_K_eV": 0.55}}, "bader_charges": {"method": "Bader's partition of r²SCAN's density in our DFT code, on VASP's structures and spins, in units of e. They are usually much smaller than formal charges.", "by_the_cell's_charge": {"+2": {"guest": 1.65, "atom_that_it_replaces": 2.26, "nearest_neighbours": [{"element": "N", "count": 4, "mean_charge": -1.81, "in_the_perfect_crystal": -2.26}]}, "+1": {"guest": 1.5, "atom_that_it_replaces": 2.26, "nearest_neighbours": [{"element": "N", "count": 4, "mean_charge": -1.93, "in_the_perfect_crystal": -2.26}]}, "0": {"guest": 1.3, "atom_that_it_replaces": 2.26, "nearest_neighbours": [{"element": "N", "count": 4, "mean_charge": -2.06, "in_the_perfect_crystal": -2.26}]}, "−1": {"guest": 1.29, "atom_that_it_replaces": 2.26, "nearest_neighbours": [{"element": "N", "count": 4, "mean_charge": -2.24, "in_the_perfect_crystal": -2.26}]}}}, "second_code": {"method": "Our DFT code repeated the stable states in r²SCAN as single points on VASP's structures and spins, with its own PAW files and its own energies of the elements. It then searched each for a lower electronic state, with the spin free and the atoms held. The structures, the band edges, any change in a larger supercell and any hydrogen-like estimate are taken from the first calculation, so those aren't checked.", "levels_above_valence_band": {"(+2/+1)": {"VASP_eV": 0.88, "dft_eV": 0.91, "difference_as_percent_of_the_gap": 0.4}, "(+1/0)": {"VASP_eV": 2.29, "dft_eV": 2.32, "difference_as_percent_of_the_gap": 0.5}, "(0/−1)": {"VASP_eV": 3.3, "dft_eV": 3.3, "difference_as_percent_of_the_gap": -0.1}}, "formation_energy_from_the_elements_in_mid_gap": {"VASP_eV": 6.88, "dft_eV": 6.73, "difference_as_percent": -2.1}, "search_by_charge": {"+2": "It found no state more than 0.05 eV lower.", "+1": "It found no state more than 0.05 eV lower.", "0": "It found no state more than 0.05 eV lower.", "−1": "It found no state more than 0.05 eV lower."}}, "g0w0": {"method": "Our DFT code ran G₀W₀ from r²SCAN, without spin–orbit coupling, on the host's own cell, with a k-mesh of 6×6×6, and on the defect's closed shells, with the supercell's 128 sites and one k-point. A closed shell's quasiparticle gives the level with the atoms held, and our own code corrects that for the cell's size, taking its charge as a point. VASP's energy of the relaxation that follows is added where an electron leaves, and subtracted where one arrives. A level that takes several electrons at once is the mean of its steps. These levels weren't converged in the cell's size or checked against measurements, and a d or f level can depend strongly on the functional from which G₀W₀ starts.", "host's_gap_eV": 6.64, "levels": {"(+1/0)": {"r²SCAN's_level_as_percent_of_HSE06's_gap": 40, "doubt": "Our DFT code warned of this quasiparticle, or it mixes several of r²SCAN's orbitals.", "G₀W₀'s_level_above_its_valence_band_eV": 2.59, "as_percent_of_its_gap": 39, "steps": [{"from_charge": 0, "to_charge": 1, "G₀W₀'s_level_with_the_atoms_held_eV": 2.25, "r²SCAN's_relaxation_energy_eV": 0.39, "change_in_a_larger_supercell_eV": -0.04}]}}}}, "HSE06": {"method": {"name": "HSE06 supercell at one k-point, with the atoms relaxed from where r²SCAN left them after a search in PBEsol, and also from where the other hybrid did, and corrected for its size, with r²SCAN's changes of energy in a larger supercell of 280 atoms", "program": "Our DFT code, after the semilocal runs in VASP 6.6.1, with our own scripts for the search, the relaxations and the size correction", "known_error": "As it's run here, against 45 measured levels of 3d metals on a site (19 in Si or Ge), this method was 0.18 eV off on average, or 16% of the gap (101% at worst), where guessing mid-gap is 24% off. Any that it didn't find in the gap (7) count as at its edge. That missed our pass mark, since it often mistook the change from one guest to another. As it's run here, 30 levels of 3d metals were 0.18 eV from measured ones on average, or 21% of their mean depth. Any that it didn't find in the gap (5) count as at its edge. The tests of the method as it's run here weren't blind: the calculation, and our rules for which values count, were refined after results on those cases had been seen, though nothing was fitted to them."}, "values": {"host_band_gap_eV": 5.79, "stable_charges": [2, 1, 0, -1], "transition_levels": [{"charges": "+2/+1", "above_valence_band_eV": 0.34, "below_conduction_band_eV": 5.45}, {"charges": "+1/0", "above_valence_band_eV": 1.75, "below_conduction_band_eV": 4.04}, {"charges": "0/-1", "above_valence_band_eV": 2.88, "below_conduction_band_eV": 2.91}], "capture_of_a_carrier": {"charge_before": 0, "captures": "electron", "zero_phonon_line_eV": 2.91, "relaxation_energy_eV": 0.61, "mean_phonon_energy_meV": 131, "huang_rhys_factor": 4.6, "classical_barrier_to_nonradiative_capture_eV": 2.19, "emission_peak_if_radiative_eV": 2.3, "emission_width_at_300_K_eV": 0.67}}}, "DD-RSH-CAM": {"method": {"name": "DD-RSH-CAM supercell at one k-point, with the atoms relaxed from where r²SCAN left them after a search in PBEsol, and also from where the other hybrid did, and corrected for its size, with r²SCAN's changes of energy in a larger supercell of 280 atoms", "program": "Our DFT code, after the semilocal runs in VASP 6.6.1, with our own scripts for the search, the relaxations and the size correction", "known_error": "As it's run here, against 42 measured levels of 3d metals on a site (19 in Si or Ge), this method was 0.23 eV off on average, or 19% of the gap (89% at worst), where guessing mid-gap is 24% off. Any that it didn't find in the gap (7) count as at its edge. That missed our pass mark, since it often mistook the change from one guest to another. It gave no value for 3 more. As it's run here, 27 levels of 3d metals were 0.44 eV from measured ones on average, or 51% of their mean depth. We count that as a miss. Any that it didn't find in the gap (7) count as at its edge. It gave no value for 3 more, which may be the harder ones. The tests of the method as it's run here weren't blind: the calculation, and our rules for which values count, were refined after results on those cases had been seen, though nothing was fitted to them."}, "values": {"host_band_gap_eV": 6.54, "stable_charges": [2, 1, 0, -1], "transition_levels": [{"charges": "+2/+1", "above_valence_band_eV": 0.46, "below_conduction_band_eV": 6.08}, {"charges": "+1/0", "above_valence_band_eV": 1.62, "below_conduction_band_eV": 4.92}, {"charges": "0/-1", "above_valence_band_eV": 3.02, "below_conduction_band_eV": 3.52}], "capture_of_a_carrier": {"charge_before": 0, "captures": "electron", "zero_phonon_line_eV": 3.52, "relaxation_energy_eV": 0.59, "mean_phonon_energy_meV": 134, "huang_rhys_factor": 4.4, "classical_barrier_to_nonradiative_capture_eV": 3.6, "emission_peak_if_radiative_eV": 2.93, "emission_width_at_300_K_eV": 0.67}}}}, "agreement": "The functionals r²SCAN, HSE06 and DD-RSH-CAM agree that this defect can turn positive (a donor level) or negative (an acceptor level), and that it is stable at a charge of +2, +1, 0 and −1. A level counts here however deep it is, and needn't dope the crystal. Of the levels that can be compared, (+1/0) differs most: r²SCAN, HSE06 and DD-RSH-CAM put it 40%, 30% and 25% of the way up their gaps, and differ by 15% of the gap. These results aren't independent: the hybrids start from r²SCAN's structures and spins, or from each other's, and try no other charge, and r²SCAN takes HSE06's band edges. At a charge of +1 their spins differ, with a net moment of 1 μB in r²SCAN, 1 μB in HSE06 and 3 μB in DD-RSH-CAM. At a charge of 0 their spins differ, with a net moment of 0 μB in r²SCAN, 4 μB in HSE06 and 4 μB in DD-RSH-CAM.", "formation_energy_from_the_elements_in_mid_gap": {"about": "The guest comes from its element at 0 K, and any atom that it replaces returns to its own, so no compound limits their chemical potentials. The Fermi level is in the middle of HSE06's gap, and each method has its own lowest charge there. The elements have r²SCAN's structures and magnetic orders in each method, but for weak moments and moves worth under 0.05 eV, and any change that r²SCAN found in a larger supercell is added in each. Unless it's noted otherwise, the r²SCAN and rev-vdW-DF2 values are VASP's, shifted by our DFT code's difference from it on single points in r²SCAN. The HSE06 value comes from the same code and supercells as its levels, with no dispersion forces. The rev-vdW-DF2 value comes from single points in VASP on r²SCAN's structures and spins, at each charge within 0.5 eV of the lowest in r²SCAN. HSE06's and rev-vdW-DF2's formation energies haven't been checked against measurements. The charge in mid-gap is 0 in r²SCAN, −1 in HSE06, 0 in rev-vdW-DF2. HSE06's value rests on elemental Mn, and a hybrid is poorly suited to a magnetic metal.", "r²SCAN": {"program": "VASP, shifted towards our DFT code", "charge": 0, "energy_eV": 6.73}, "HSE06": {"program": "our DFT code", "charge": -1, "energy_eV": 6.59, "by_charge_with_fermi_level_at_valence_band_top_eV": {"+2": 4.52, "+1": 4.85, "0": 6.6, "−1": 9.48}}, "rev-vdW-DF2": {"program": "VASP, shifted towards our DFT code", "charge": 0, "energy_eV": 6.67}, "agreement": {"on_the_sign": "they agree", "spread_eV": 0.14, "spread_as_percent_of_the_mean_size": 2}}, "explaining_quantities": {"about": "These are for the first supercell, and the charges that came out stable, except those whose energy is only an estimate. Each functional relaxes from the last one's structure, and stops once it's predicted to gain under 8 meV more (16 in r²SCAN, after its first step), so distances may be a few hundredths of an Å off its own minimum, or still the last one's. One k-point can split bonds that should be equal, by as much as 6% for a soft centre in a narrow gap, and so a splitting of that size doesn't show a real distortion. A guest's move off its site may be false too. Orbitals are Kohn–Sham ones at the supercell's one k-point, which misses the band edges, and count from that functional's own valence-band top with no correction for the cell's charge, so they aren't transition levels. The nearest atoms needn't all be bonded.", "host_band_edges_on_r²SCAN's_structure_with_the_mean_potentials_aligned": {"r²SCAN": {"valence_band_top_eV": 0.0, "conduction_band_bottom_eV": 4.98}, "HSE06": {"valence_band_top_eV": -0.7, "conduction_band_bottom_eV": 5.09}}, "host_static_permittivity_in_r²SCAN_principal_values": [6.9, 6.9, 6.9], "r²SCAN": {"moments_and_shares": "within VASP's atomic spheres", "nearest_atoms_of_the_replaced_atom_Å": {"N": [1.56, 1.56, 1.56, 1.56]}, "by_charge": {"+2": {"no_atom_moved_in_this_functional": true, "nearest_atoms_Å": {"N": [1.73, 1.73, 1.73, 1.73]}, "guest_off_its_site_Å": 0.03, "largest_move_of_a_host_atom_Å": 0.18, "the_cell's_moment_μB": 2, "moment_on_the_guest_μB": 1.97, "highest_filled_orbital": {"eV": -0.35, "percent_on_the_guest": 1}, "lowest_empty_orbital": {"eV": 1.02, "percent_on_the_guest": 84}}, "+1": {"is_settled": false, "nearest_atoms_Å": {"N": [1.74, 1.74, 1.75, 1.75]}, "guest_off_its_site_Å": 0.02, "largest_move_of_a_host_atom_Å": 0.19, "the_cell's_moment_μB": 1, "moment_on_the_guest_μB": 0.98, "highest_filled_orbital": {"eV": 0.99, "percent_on_the_guest": 84}, "lowest_empty_orbital": {"eV": 1.86, "percent_on_the_guest": 86}}, "0": {"is_settled": false, "nearest_atoms_Å": {"N": [1.77, 1.77, 1.78, 1.78]}, "guest_off_its_site_Å": 0.01, "largest_move_of_a_host_atom_Å": 0.21, "the_cell's_moment_μB": 0, "highest_filled_orbital": {"eV": 2.11, "percent_on_the_guest": 87}, "lowest_empty_orbital": {"eV": 4.05, "percent_on_the_guest": 73}}, "-1": {"nearest_atoms_Å": {"N": [1.85, 1.85, 1.85, 1.85]}, "guest_off_its_site_Å": 0.0, "largest_move_of_a_host_atom_Å": 0.29, "the_cell's_moment_μB": 5, "moment_on_the_guest_μB": 4.0, "highest_filled_orbital": {"eV": 2.65, "percent_on_the_guest": 61}, "lowest_empty_orbital": {"eV": 5.34, "percent_on_the_guest": 76}}}}, "HSE06": {"moments_and_shares": "Hirshfeld's and Voronoi's, in our DFT code", "nearest_atoms_of_the_replaced_atom_Å": {"N": [1.56, 1.56, 1.56, 1.56]}, "by_charge": {"+2": {"nearest_atoms_Å": {"N": [1.72, 1.72, 1.73, 1.73]}, "guest_off_its_site_Å": 0.02, "largest_move_of_a_host_atom_Å": 0.17, "the_cell's_moment_μB": 2, "moment_on_the_guest_μB": 2.05, "highest_filled_orbital": {"eV": -0.38, "percent_on_the_guest": 1}, "lowest_empty_orbital": {"eV": 2.07, "percent_on_the_guest": 43}}, "+1": {"nearest_atoms_Å": {"N": [1.74, 1.74, 1.74, 1.74]}, "guest_off_its_site_Å": 0.01, "largest_move_of_a_host_atom_Å": 0.18, "the_cell's_moment_μB": 1, "moment_on_the_guest_μB": 0.97, "highest_filled_orbital": {"eV": -0.07, "percent_on_the_guest": 66}, "lowest_empty_orbital": {"eV": 3.34, "percent_on_the_guest": 76}}, "0": {"nearest_atoms_Å": {"N": [1.78, 1.78, 1.81, 1.81]}, "guest_off_its_site_Å": 0.0, "largest_move_of_a_host_atom_Å": 0.25, "the_cell's_moment_μB": 4, "moment_on_the_guest_μB": 3.32, "highest_filled_orbital": {"eV": 1.37, "percent_on_the_guest": 36}, "lowest_empty_orbital": {"eV": 3.42, "percent_on_the_guest": 48}}, "-1": {"nearest_atoms_Å": {"N": [1.84, 1.84, 1.84, 1.84]}, "guest_off_its_site_Å": 0.0, "largest_move_of_a_host_atom_Å": 0.28, "the_cell's_moment_μB": 5, "moment_on_the_guest_μB": 3.98, "highest_filled_orbital": {"eV": 2.31, "percent_on_the_guest": 43}, "lowest_empty_orbital": {"eV": 6.4, "percent_on_the_guest": 15}}}}, "DD-RSH-CAM": {"moments_and_shares": "Hirshfeld's and Voronoi's, in our DFT code", "nearest_atoms_of_the_replaced_atom_Å": {"N": [1.56, 1.56, 1.56, 1.56]}, "by_charge": {"+2": {"nearest_atoms_Å": {"N": [1.75, 1.75, 1.75, 1.75]}, "guest_off_its_site_Å": 0.02, "largest_move_of_a_host_atom_Å": 0.2, "the_cell's_moment_μB": 2, "moment_on_the_guest_μB": 2.74, "highest_filled_orbital": {"eV": -0.39, "percent_on_the_guest": 0}, "lowest_empty_orbital": {"eV": 2.51, "percent_on_the_guest": 30}}, "+1": {"nearest_atoms_Å": {"N": [1.77, 1.77, 1.78, 1.78]}, "guest_off_its_site_Å": 0.06, "largest_move_of_a_host_atom_Å": 0.25, "the_cell's_moment_μB": 3, "moment_on_the_guest_μB": 3.05, "highest_filled_orbital": {"eV": 0.13, "percent_on_the_guest": 21}, "lowest_empty_orbital": {"eV": 3.25, "percent_on_the_guest": 38}}, "0": {"nearest_atoms_Å": {"N": [1.79, 1.79, 1.84, 1.84]}, "guest_off_its_site_Å": 0.0, "largest_move_of_a_host_atom_Å": 0.27, "the_cell's_moment_μB": 4, "moment_on_the_guest_μB": 3.54, "highest_filled_orbital": {"eV": 0.92, "percent_on_the_guest": 24}, "lowest_empty_orbital": {"eV": 4.15, "percent_on_the_guest": 47}}, "-1": {"nearest_atoms_Å": {"N": [1.85, 1.85, 1.85, 1.85]}, "guest_off_its_site_Å": 0.0, "largest_move_of_a_host_atom_Å": 0.29, "the_cell's_moment_μB": 5, "moment_on_the_guest_μB": 4.16, "highest_filled_orbital": {"eV": 1.87, "percent_on_the_guest": 34}, "lowest_empty_orbital": {"eV": 7.3, "percent_on_the_guest": 6}}}}}, "structure": {"host": {"relaxed_in": "r²SCAN", "relaxed_by": "our DFT code", "cell": {"a": 3.61}, "sites": [["B", "4a", 0, 0, 0], ["N", "4c", 0.25, 0.25, 0.25]], "starting_structure": "a measured one from the Crystallography Open Database"}, "defect_in_r²SCAN": {"supercell_vectors_Å": [[-7.219, 0.0, 7.219], [0.0, 7.219, 7.219], [-7.219, 7.219, 0.0]], "the_16_nearest_atoms_from_the_guest_by_charge_Å": {"+2": [["N", 1.01, 1.01, 0.97], ["N", -1.01, -1.01, 0.97], ["N", 0.99, -0.99, -1.02], ["N", -0.99, 0.99, -1.02], ["B", -1.85, 0.02, 1.83], ["B", 1.85, -0.02, 1.83], ["B", 0.02, -1.85, 1.83], ["B", -0.02, 1.85, 1.83], ["B", -1.85, 1.85, -0.01], ["B", 1.85, -1.85, -0.01], ["B", -1.85, -1.85, -0.05], ["B", 1.85, 1.85, -0.05], ["B", -1.85, -0.02, -1.88], ["B", 1.85, 0.02, -1.88], ["B", -0.02, -1.85, -1.88], ["B", 0.02, 1.85, -1.88]], "+1, not settled": [["N", 1.03, 1.0, 0.98], ["N", -1.03, -1.0, 0.98], ["N", 1.02, -1.0, -1.02], ["N", -1.02, 1.0, -1.02], ["B", 0.0, 1.84, 1.81], ["B", 0.0, -1.84, 1.82], ["B", -1.85, 0.0, 1.83], ["B", 1.85, 0.0, 1.83], ["B", 0.0, -1.83, -1.85], ["B", 0.0, 1.83, -1.85], ["B", -1.85, -1.85, -0.03], ["B", 1.85, 1.85, -0.03], ["B", -1.85, 1.85, -0.02], ["B", 1.85, -1.85, -0.02], ["B", -1.85, 0.0, -1.87], ["B", 1.85, 0.0, -1.87]], "0, not settled": [["N", -1.02, -1.02, 1.02], ["N", 1.02, 1.03, 1.02], ["N", 1.02, -1.02, -1.03], ["N", -1.02, 1.02, -1.03], ["B", -1.84, -0.01, 1.83], ["B", 1.84, 0.02, 1.83], ["B", 0.02, 1.84, 1.83], ["B", -0.02, -1.84, 1.83], ["B", -1.83, -1.83, 0.01], ["B", -1.84, 1.84, -0.03], ["B", 1.84, 1.83, 0.01], ["B", 1.84, -1.84, -0.03], ["B", -1.84, 0.02, -1.84], ["B", 1.83, -0.02, -1.84], ["B", 0.02, -1.84, -1.84], ["B", -0.02, 1.84, -1.84]], "-1": [["N", 1.07, 1.07, 1.06], ["N", -1.07, -1.07, 1.06], ["N", 1.07, -1.07, -1.07], ["N", -1.07, 1.07, -1.07], ["B", 0.03, 1.83, 1.83], ["B", -1.83, -0.03, 1.83], ["B", -1.83, 1.83, -0.03], ["B", 1.83, -1.83, -0.03], ["B", 1.83, 0.03, 1.83], ["B", -0.03, -1.83, 1.83], ["B", 0.03, -1.83, -1.83], ["B", -1.83, -1.83, 0.03], ["B", -0.03, 1.83, -1.83], ["B", 1.83, 1.83, 0.03], ["B", -1.83, 0.03, -1.83], ["B", 1.83, -0.03, -1.83]]}}}, "notes": {"on all the methods": ["Charges from +4 to −4 were calculated, in a supercell of 128 atoms whose images lie 10.2 Å apart. There, at one mean-value k-point, away from Γ, VASP relaxed 62 defect structures with PBEsol, and then, with r²SCAN, the best at each charge that the defect held. A relaxation stops, often at its first step in the second functional, once it is predicted to gain under 4 meV more in the first or 8 meV in the second (16 after its first step), and that gain is counted. One that runs out of steps may have up to 50 meV left. The size correction (after Kumagai and Oba) uses a static permittivity of 6.9. Of the structures in PBEsol, 16 began from random distortions, at charges of +2, +1, 0 and −1. Where PBEsol left other forms near the best there, the lowest few were relaxed in r²SCAN too. That stage found no clearly lower state that is counted.", "Only the nearest neighbours are listed, so longer bonds may be left out.", "Every value leaves out spin–orbit coupling, which in r²SCAN hardly changes the host's gap.", "The host was relaxed with its symmetry kept. On a coarser k-mesh that both codes took, VASP's gap with the supercell's PAW files differs from our DFT code's in HSE06 by −0.008 eV (−0.1%), and in DD-RSH-CAM by −0.005 eV (−0.1%).", "DD-RSH-CAM's share of exact exchange comes from the electronic permittivity in r²SCAN, and wasn't made self-consistent. Fitted to the screening in the random-phase approximation on r²SCAN's bands, its inverse range is 1.65 Å⁻¹.", "The search can still miss a lower structure. In 91 settled defects of a random sample, twelve further random starting structures at each charge that they held lowered the least energy at some Fermi level by over 0.1 eV in 11, in r²SCAN's first supercell. The median of those falls was 0.4 eV (17% of the gap), and the largest 1.9 eV. Counting unstable charges too, 27 of 424 states fell by over 0.1 eV. This record's values include no such further random structures.", "To scale any error here, 0.1 eV is 1.7% of this crystal's gap in HSE06. The tests and other runs of ours that the methods' notes cite mostly used earlier builds of the programs."], "on r²SCAN": ["Aligned by the mean electrostatic potential, HSE06's valence-band top lies 0.70 eV below r²SCAN's, and its conduction-band bottom 0.11 eV above r²SCAN's, whose gap is 4.98 eV with the supercell's settings. Unless it is said below, a deep level stays put while those edges move, so its depth changes by that edge's shift.", "With r²SCAN, VASP also relaxed the states that are stable or nearly so in a larger supercell, of 280 atoms whose images lie 13.0 Å apart, and corrected them likewise. That changed their energies by −0.11 eV at +2, −0.08 eV at +1, −0.12 eV at 0 and −0.29 eV at −1. The results include those changes, while the structures and the relaxation that follows a capture are the first cell's. Any other charge takes the change of the nearest one that was repeated. Counting from the valence-band top, the first cell alone gave (+2/+1) at 0.85 eV; (+1/0) at 2.33 eV; (0/−1) at 3.47 eV. A still larger cell might move (0/−1) and the formation energy by up to as much again, either way.", "At a charge of +2, with two unpaired electrons and 84% of the atoms' spin on one Mn, it has 4 N at 1.73 Å, where B had 4 N at 1.56 Å. At a charge of +1, with one unpaired electron and 86% of the atoms' spin on one Mn, it has 4 N at 1.75 Å, where B had 4 N at 1.56 Å. At a charge of 0, it has 4 N at 1.77 Å, where B had 4 N at 1.56 Å. At a charge of −1, with five unpaired electrons and 90% of the atoms' spin on one Mn, it has 4 N at 1.85 Å, where B had 4 N at 1.56 Å.", "At a charge of +1 the defect can capture an electron from the conduction-band bottom, which frees 3.50 eV. The atoms then move, by 0.4 amu^½ Å in mass-weighted distance, and give 0.41 eV to phonons, so the emission peaks at 3.09 eV. Of that relaxation, 0.18 eV is the correction for the cell's size, mostly for the ions' polarisation beyond it. The motion and its forces are only those within the cell. By the forces that set off that motion, the phonons' mean energy is 131 meV, and so the Huang–Rhys factor is 3.1. That makes the band 0.54 eV wide at half its height in the cold, and 0.55 eV at 300 K. The two states' parabolas cross 5.9 eV up, which is the classical barrier to capture without light. Any error in HSE06's gap passes into these energies. Stiff modes rule the phonons' mean energy, so the Huang–Rhys factor is a lower bound. This isn't the light of a transition within Mn's own d or f shells, which wasn't calculated. In our tests of an earlier version of this method in GaN, emission peaks were 0.15 to 0.9 eV too low, or 4 to 26% of its gap.", "Where Mn has a partly filled d or f shell, its levels are less sure, since r²SCAN misplaces such a shell. The spin isn't settled, since in the first supercell, with three unpaired electrons the charge of +1 lies only about 0.14 eV higher than with one; and with four unpaired electrons the charge of 0 lies only about 0.02 eV higher than with none.", "With the Fermi level at the valence-band top, the formation energy is 15.70 eV at a charge of −2, 23.16 eV at −3 and 31.15 eV at −4. By these runs those charges are never stable, and in a larger cell the defect may not keep them.", "N₂ is taken as no richer than at 1000 K and 1 bar, and all else is at 0 K.", "HSE06 often makes so wide a gap too narrow, by a few tenths of an eV or, in the widest, by over 2 eV, so levels may lie further from one edge or both than is given, and one just inside the true gap may be missed. The edges' error also passes into the formation energies of charged states, and of those with a shallow or localised carrier.", "The chemical potentials rest on energies at 0 K in r²SCAN, by our DFT code, of the elements, the host and any competing phases, each relaxed within its symmetry and searched for lower magnetic states in small cells. Those phases were picked from lists of known and predicted crystals by earlier calculations and learned potentials' estimates, so one may have been missed. Unmeasured cells that seem to be only the host with a little of the guest weren't counted."], "on HSE06": ["Our DFT code then relaxed the perfect cell and eleven of the defect's structures in HSE06, on the same lattice. The perfect cell's atoms hardly moved. The valence-band top is the perfect cell's highest level, moved by HSE06's step from its k-point to the true top, and the gap of 5.8 eV is HSE06's by our DFT code.", "At each structure's end our DFT code searched for a lower electronic state, with the net spin free. The atoms were held in that search, so it can miss a state that is lower only once they have moved. For the states that count it found none more than 0.03 eV lower.", "At a charge of +1 the defect was also relaxed from the structure and spin that it has in DD-RSH-CAM, which gave no clearly lower state that it holds tightly.", "With r²SCAN, VASP also relaxed the states that are stable or nearly so in a larger supercell, of 280 atoms whose images lie 13.0 Å apart, and corrected them likewise. That changed their energies by −0.11 eV at +2, −0.08 eV at +1, −0.12 eV at 0 and −0.29 eV at −1. HSE06 wasn't run in that cell, and its energies at those charges are given the same changes. A still larger cell might move a level by up to as much again, either way. Any other charge takes the change of the nearest one that was repeated.", "As the Fermi level rises through the gap, the defect's charge goes from +2 to +1, then 0, then −1. (+2/+1) lies 0.34 eV above the valence-band top and 5.45 eV below the conduction-band bottom. (+1/0) lies 1.75 eV above the valence-band top and 4.04 eV below the conduction-band bottom. (0/−1) lies 2.88 eV above the valence-band top and 2.91 eV below the conduction-band bottom.", "Counting from the valence-band top, the study from r²SCAN's energies, in the same gap, has (+2/+1) at 0.88 eV; (+1/0) at 2.29 eV; (0/−1) at 3.30 eV.", "At a charge of +2, with two unpaired electrons and 89% of the atoms' spin on one Mn, it has 4 N at 1.73 Å, where B had 4 N at 1.56 Å. At a charge of +1, with one unpaired electron and 91% of the atoms' spin on one Mn, it has 4 N at 1.74 Å, where B had 4 N at 1.56 Å. At a charge of 0, with four unpaired electrons and 83% of the atoms' spin on one Mn, it has 4 N at 1.78 to 1.81 Å, where B had 4 N at 1.56 Å. At a charge of −1, with five unpaired electrons and 80% of the atoms' spin on one Mn, it has 4 N at 1.84 Å, where B had 4 N at 1.56 Å.", "The defect's own relaxation in HSE06 gained 0.01 eV at +2, 0.02 eV at +1, 0.01 eV at 0, 0.01 eV at −1, 0.01 eV at −2, 0.03 eV at −3 and 0.04 eV at −4.", "At a charge of 0 the defect can capture an electron from the conduction-band bottom, which frees 2.91 eV. The atoms then move, by 0.6 amu^½ Å in mass-weighted distance, and give 0.61 eV to phonons, so the emission peaks at 2.30 eV. Of that relaxation, 0.17 eV is the correction for the cell's size, mostly for the ions' polarisation beyond it. The motion and its forces are only those within the cell. By the forces that set off that motion, the phonons' mean energy is 131 meV, and so the Huang–Rhys factor is 4.6. That makes the band 0.66 eV wide at half its height in the cold, and 0.67 eV at 300 K. The two states' parabolas cross 2.2 eV up, which is the classical barrier to capture without light. Any error in HSE06's gap passes into these energies. Stiff modes rule the phonons' mean energy, so the Huang–Rhys factor is a lower bound. This isn't the light of a transition within Mn's own d or f shells, which wasn't calculated. This hybrid's light, as it's calculated here, wasn't checked against measurement.", "Where Mn has a partly filled d or f shell, its levels are less sure, since its starting structures and spins come from semilocal functionals, and a hybrid too can misplace such a shell.", "HSE06 often makes so wide a gap too narrow, by a few tenths of an eV or, in the widest, by over 2 eV, so levels may lie further from one edge or both than is given, and one just inside the true gap may be missed."], "on DD-RSH-CAM": ["Our DFT code then relaxed the perfect cell and eleven of the defect's structures in DD-RSH-CAM, on the same lattice. The perfect cell's atoms hardly moved. The valence-band top is the perfect cell's highest level, moved by DD-RSH-CAM's step from its k-point to the true top, and the gap of 6.5 eV is DD-RSH-CAM's by our DFT code. DD-RSH-CAM's share of exact exchange falls from 100% at short range to 22% at long range, which is the inverse of the crystal's electronic permittivity, and is half way between at 0.3 Å.", "At each structure's end our DFT code searched for a lower electronic state, with the net spin free. The atoms were held in that search, so it can miss a state that is lower only once they have moved. At a charge of +1 the state that counts is that search's, with three unpaired electrons, and lies 0.39 eV below the state with one unpaired electron from which the search began, which is part of its gain on relaxing. At a charge of 0 the state that counts is that search's, with four unpaired electrons, and lies 0.78 eV below the state with no net spin from which the search began, which is part of its gain on relaxing.", "At a charge of +1 the defect was also relaxed from the structure and spin that it has in HSE06, which gave no clearly lower state that it holds tightly.", "With r²SCAN, VASP also relaxed the states that are stable or nearly so in a larger supercell, of 280 atoms whose images lie 13.0 Å apart, and corrected them likewise. That changed their energies by −0.11 eV at +2, −0.08 eV at +1, −0.12 eV at 0 and −0.29 eV at −1. DD-RSH-CAM wasn't run in that cell, and its energies at those charges are given the same changes. A still larger cell might move a level by up to as much again, either way. Any other charge takes the change of the nearest one that was repeated.", "As the Fermi level rises through the gap, the defect's charge goes from +2 to +1, then 0, then −1. (+2/+1) lies 0.46 eV above the valence-band top and 6.08 eV below the conduction-band bottom. (+1/0) lies 1.62 eV above the valence-band top and 4.92 eV below the conduction-band bottom. (0/−1) lies 3.02 eV above the valence-band top and 3.52 eV below the conduction-band bottom.", "Counting from the valence-band top, the study from r²SCAN's energies, in HSE06's gap of 5.8 eV, has (+2/+1) at 0.88 eV; (+1/0) at 2.29 eV; (0/−1) at 3.30 eV. That puts (+2/+1) 4.91 eV, (+1/0) 3.50 eV and (0/−1) 2.49 eV below HSE06's conduction-band bottom.", "At a charge of +2, with two unpaired electrons and 76% of the atoms' spin on one Mn, it has 4 N at 1.75 Å, where B had 4 N at 1.56 Å. At a charge of +1, with three unpaired electrons and 85% of the atoms' spin on one Mn, it has 4 N at 1.77 Å, where B had 4 N at 1.56 Å. At a charge of 0, with four unpaired electrons and 87% of the atoms' spin on one Mn, it has 4 N at 1.79 to 1.84 Å, where B had 4 N at 1.56 Å. At a charge of −1, with five unpaired electrons and 83% of the atoms' spin on one Mn, it has 4 N at 1.85 Å, where B had 4 N at 1.56 Å.", "The defect's own relaxation in DD-RSH-CAM gained 0.02 eV at +2, 0.41 eV at +1, 0.79 eV at 0, 0.01 eV at −1, 0.22 eV at −2, 0.24 eV at −3 and 0.21 eV at −4.", "At a charge of 0 the defect can capture an electron from the conduction-band bottom, which frees 3.52 eV. The atoms then move, by 0.6 amu^½ Å in mass-weighted distance, and give 0.59 eV to phonons, so the emission peaks at 2.93 eV. Of that relaxation, 0.18 eV is the correction for the cell's size, mostly for the ions' polarisation beyond it. The motion and its forces are only those within the cell. By the forces that set off that motion, the phonons' mean energy is 134 meV, and so the Huang–Rhys factor is 4.4. That makes the band 0.66 eV wide at half its height in the cold, and 0.67 eV at 300 K. The two states' parabolas cross 3.6 eV up, which is the classical barrier to capture without light. Any error in DD-RSH-CAM's gap passes into these energies. Stiff modes rule the phonons' mean energy, so the Huang–Rhys factor is a lower bound. This isn't the light of a transition within Mn's own d or f shells, which wasn't calculated. This hybrid's light, as it's calculated here, wasn't checked against measurement.", "Where Mn has a partly filled d or f shell, its levels are less sure, since its starting structures and spins come from semilocal functionals, and a hybrid too can misplace such a shell."]}, "run_times": ["HSE06 single point, with a search for lower states, in our DFT code, 2 runs (128 atoms): 197 to 273 s each on 8 vCPUs (AMD EPYC).", "HSE06 relaxation, with a search for lower states, in our DFT code, 12 runs (128 atoms): 89 to 6,915 s each on 8 vCPUs (AMD EPYC, Intel Xeon).", "HSE06 band edges of the host in our DFT code (2 atoms): 5 s on 16 vCPUs (AMD EPYC).", "DD-RSH-CAM single point, with a search for lower states, in our DFT code, 2 runs (128 atoms): 286 to 1,095 s each on 8 vCPUs (Intel Xeon).", "DD-RSH-CAM relaxation, with a search for lower states, in our DFT code, 12 runs (128 atoms): 183 to 6,688 s each on 8 vCPUs (AMD EPYC, Intel Xeon).", "DD-RSH-CAM band edges of the host in our DFT code (2 atoms): 8 s on 16 vCPUs (AMD EPYC).", "HSE06 single point of a reference in our DFT code, 2 runs (12 to 29 atoms): 19 to 1,140 s each on 8 vCPUs (AMD EPYC).", "r²SCAN single point, with a search for lower states, in our DFT code, 5 runs (128 atoms): 123 to 219 s each on 8 vCPUs (AMD EPYC, Intel Xeon).", "r²SCAN single point of a reference in our DFT code, 2 runs (12 to 29 atoms): 3 to 81 s each on 8 vCPUs (AMD EPYC).", "G₀W₀ of the host in our DFT code (2 atoms): 7 s on 16 vCPUs (AMD EPYC).", "G₀W₀ of a doped supercell in our DFT code (128 atoms): 45 s on 16 vCPUs (Intel Xeon)."]}